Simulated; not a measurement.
{"formula": "RbCuZnF6", "space_group": "Imma", "property": "magnetic ground state among collinear orders", "method": {"name": "r²SCAN", "program": "dft", "known_error": "On insulators without a U in our tests, it told rightly whether a magnet has a net moment or is an antiferromagnet in 124 of 135, missed measured ordered moments by 0.4 μB on average, and gave an order to 9 of 22 that really have none. Its competing phases and elements may have used any of our builds. Put on one zero, their energies agreed within 0.13 meV per atom in nine of ten, but about one magnetic run in fifty ended in another state."}, "notes": ["The moments are spins alone, and a site's is that within a sphere whose radius is about 0.4 of its atom's shortest bond.", "A label such as F3 counts that element's sites, in the structure's order."], "caution": "Some of these results are doubtful; see the notes after them.", "values": {"magnetic_order": "antiferromagnetic", "kind_of_order_is_decided_in_this_method": true, "net_moment_μB_per_formula_unit": 0.0, "site_moments_μB": {"Cu": [1.17, -1.17], "F3": [0.12, -0.12]}, "list_of_orders": [{"order": "the ground state's order (spins opposed in all of the Cu–Cu pairs at 3.59 Å, none at 6.25 Å, none at 7.16 Å and all at 7.20 Å)", "energy_meV_per_magnetic_atom": -70}, {"order": "spins opposed in all of the Cu–Cu pairs at 3.59 Å, half at 6.25 Å, all at 7.16 Å and half at 7.20 Å", "energy_meV_per_magnetic_atom": -69}, {"order": "spins opposed in all of the Cu–Cu pairs at 3.59 Å, all at 6.25 Å, none at 7.16 Å and none at 7.20 Å", "energy_meV_per_magnetic_atom": -68}, {"order": "spins opposed in half of the Cu–Cu pairs at 3.59 Å, half at 6.25 Å, none at 7.16 Å and half at 7.20 Å", "energy_meV_per_magnetic_atom": -38}, {"order": "parallel spins", "energy_meV_per_magnetic_atom": 0}]}, "structure": {"cell": {"a": 7.146, "b": 7.204, "c": 10.218}, "sites": [["Rb", "4e", 0, 0.25, 0.6194], ["Cu", "4a", 0, 0, 0], ["Zn", "4c", 0.25, 0.25, 0.25], ["F", "4e", 0, 0.25, 0.3299], ["F", "4e", 0, 0.25, 0.9443], ["F", "16j", 0.1891, 0.0414, 0.1242]], "relaxed_in": "r²SCAN", "starting_structure": "a calculated one from the Alexandria database"}, "ground_state": {"method": "r²SCAN", "program": "dft", "energy_above_hull_meV_per_atom": 0}, "notes_on_the_results": {"notes": ["By their coarse meshes of k-points, the list's energies can be several meV off.", "Spins are opposed in all of the Cu–Cu pairs at 3.60 Å. The spins form alternating (010) layers, 3.6 Å apart. The pairs that F bridges at over 140° are Cu–F–Cu at 3.60 Å (145°), all opposed.", "This is the lowest state found from 11 collinear starts. The list's distances and energies, per Cu, are from rougher runs with fewer k-points, on the structure relaxed from parallel spins. With the two compared states relaxed and with the full k-points, this state lies 80 meV per Cu below parallel spins. The list leaves out further states, from −37 up.", "Without a U, the gap in r²SCAN of a compound with moments on an open d shell can be several times too narrow."]}}